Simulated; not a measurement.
{"formula": "Ca7Ge3N2", "space_group": "Cmmm", "property": "electric field gradients and quadrupole couplings", "method": {"name": "r²SCAN", "program": "dft", "known_error": "In our tests on 74 crystals, 83 quadrupole couplings of various elements lay typically 10% from the measured ones, and within 25% four times in five, though small ones can be far off."}, "notes": ["The gradients are for atoms at rest. Vzz is the tensor's principal value of largest size. A coupling is the size of eQVzz/h, for the isotope's tabulated quadrupole moment Q (Stone, IAEA, INDC(NDS)-0833, 2021). A site's number counts its element's sites in the structure's order."], "structure": {"cell": {"a": 4.721, "b": 23.521, "c": 4.799}, "sites": [["Ca", "2a", 0, 0, 0], ["Ca", "4i", 0, 0.2005, 0], ["Ca", "4i", 0, 0.4029, 0], ["Ca", "4j", 0, 0.0944, 0.5], ["Ge", "2c", 0.5, 0, 0.5], ["Ge", "4j", 0, 0.2862, 0.5], ["N", "4i", 0, 0.1044, 0]], "relaxed_in": "r²SCAN", "starting_structure": "a calculated one from the Alexandria database"}, "values": {"sites": {"Ca1": {"Vzz_1e21_V_per_m2": -6.95, "asymmetry": 0.0, "isotope": "43Ca", "quadrupole_coupling_size_MHz": 6.86, "highest_NQR_line_MHz": 1.47}, "Ca2": {"Vzz_1e21_V_per_m2": -5.49, "asymmetry": 0.38, "isotope": "43Ca", "quadrupole_coupling_size_MHz": 5.42, "highest_NQR_line_MHz": 1.14}, "Ca3": {"Vzz_1e21_V_per_m2": -10.1, "asymmetry": 0.01, "isotope": "43Ca", "quadrupole_coupling_size_MHz": 9.92, "highest_NQR_line_MHz": 2.13}, "Ca4": {"Vzz_1e21_V_per_m2": -8.98, "asymmetry": 0.09, "isotope": "43Ca", "quadrupole_coupling_size_MHz": 8.86, "highest_NQR_line_MHz": 1.9}, "Ge1": {"Vzz_1e21_V_per_m2": 1.57, "asymmetry": 0.29, "isotope": "73Ge", "quadrupole_coupling_size_MHz": 7.44, "highest_NQR_line_MHz": 1.23}, "Ge2": {"Vzz_1e21_V_per_m2": -15.9, "asymmetry": 0.72, "isotope": "73Ge", "quadrupole_coupling_size_MHz": 75.4, "highest_NQR_line_MHz": 12.0}, "N": {"Vzz_1e21_V_per_m2": 0.71, "asymmetry": 0.08, "Vzz_axis": "along c (towards a neighbouring Ca)", "isotope": "14N", "quadrupole_coupling_size_MHz": 0.35, "highest_NQR_line_MHz": 0.269}}}, "ground_state": {"method": "r²SCAN", "program": "dft", "energy_above_hull_meV_per_atom": 0, "magnetic_order": "none"}, "notes_on_the_results": {"notes": ["By Löwdin's projections, N's p orbital along the axis of Vzz holds 1.44 electrons, and the two across it 1.46 each on average. These counts move charge from anions to cations, so they compare only between sites with like neighbours, and to about 0.03 electron. In our tests an imbalance of under 0.2 electron followed the gradient poorly.", "At Ca1, Ca2, Ca3, Ca4, Ge1 and Ge2, a coarser mesh of k-points may change the gradient by up to a quarter, or by 0.04 × 10²¹ V/m² where it is small."]}, "run_times": {"this_property": ["r²SCAN single point with electric field gradients, 2 runs (12 atoms): 15 s (432 k-points) and 16 s (720 k-points) on 16 vCPUs (AMD EPYC).", "r²SCAN single point (12 atoms, 432 k-points): 13 s on 16 vCPUs (AMD EPYC).", "Together these used 12 vCPU-minutes."]}}